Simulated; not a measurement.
{"fragment": "cyclo[CCCHCHCHCH]", "formula": "C6H4", "face": "Ir(100)", "about": "Part of a network of reactions for the thermal atomic layer deposition of Ir on itself. The slab was cut from the crystal at rev-vdW-DF2's lattice (a = 3.859 Å), and is 7.7 Å thick, with its lowest 60% of atoms held. In rev-vdW-DF2 its surface energy is 22% above that of the lowest face that was tried, (111). In rev-vdW-DF2's tests of this slab with Cl, CO and an adatom, a finer k-mesh than the energies' moved an energy of adsorption by up to 0.009 eV (0.5%), a wider cell (where the site was the same) by 0.02 eV (0.9%), and more held layers by 0.06 eV (3.3%), where the percentages are of those energies' mean size. This face is as it was cut. A real clean Ir(100) takes on a denser, nearly hexagonal top layer, which many adsorbates undo, and which wasn't calculated.", "method": "Plane-wave PAW DFT. rev-vdW-DF2 made the structures and vibrations, from starts that learned potentials proposed, and r²SCAN+rVV10, optB88-vdW and RPBE are single points on those structures. optB88-vdW is close kin to rev-vdW-DF2, so their agreement shows little, and RPBE has no dispersion, so it binds large fragments too weakly. A star marks what is adsorbed. Each fragment is alone in its cell on a clean face, where a film that grows is crowded and rough. Energies are electronic, with no zero-point energy unless they say so. The slab is Ir80, with its lowest 48 atoms held, in a cell of 1.19 nm² by 25 Å, with a dipole correction. Its k-mesh is 2×2 shifted for structures and 3×3 shifted for energies, which are extrapolated from a Gaussian smearing of 0.2 eV. Each energy had a search for lower electronic states. rev-vdW-DF2's also tested for a magnet, and the other methods have spin only where it found one. Free molecules and solids were relaxed in rev-vdW-DF2 too, in cells and meshes of their own, and each method has one cutoff for them and the slab. Atoms count as bonded within 1.22 times the sum of their covalent radii plus 0.1 Å, and hollows of different stacking aren't told apart. Wavenumbers are with the slab held still, so by the reduced mass the stretch of a bond to one of its atoms is too low, by up to about half where that atom is much the lighter.", "search": "The learned potential PET-MAD relaxed 112 starts, which were made by docking it at random sites. It then tried 96 changes to the lowest. Another learned potential relaxed 144 more starts. DFT relaxed 4 of the proposed structures.", "known_errors": ["Against 9 binding energies of H, O and small molecules on Ru, Rh and Ir, derived from measurements, the mean absolute error was 0.33 eV (29% of the mean size) in rev-vdW-DF2, 0.49 (43%) in r²SCAN+rVV10, 0.33 (29%) in optB88-vdW and 0.29 (25%) in RPBE. In rev-vdW-DF2, all of them were too strong. RPBE's error is mostly that of NH₃ and two alkanes, which it binds too weakly or not at all. In rev-vdW-DF2, 7 differences between them of over 0.2 eV (0.61 on average) were 25% off, and 100% had the right sign. So rev-vdW-DF2 missed our pass mark (0.2 eV and 25%, with differences under 50% off and 85% right in sign). Trends between faces are barely tested. No measured case had a halogen, a precursor or a large ligand, or was on Mo or a compound.", "A random 75 early fragments were searched again, about three times as hard and from another seed. In rev-vdW-DF2 that found a state over 0.1 eV lower (3% of a mean formation energy) in 6 of them, by at most 0.8 eV. The larger ones among them had had about 50 to 65 starts on PET-MAD, where later ones have 112."], "first_starts_that_became_something_else_on_PET-MAD": {"cyclo[CCCHCCHCH]* + H*": 6, "[C]1[CH][CH]2[CH][CH][C]12*": 1, "CHCCHCHCC* + H*": 1}, "formation_energy_eV": {"reaction": "6 CH4(g) → cyclo[CCCHCHCHCH]* + 10 H2(g)", "rev-vdW-DF2": 4.9, "r²SCAN+rVV10": 5.51, "optB88-vdW": 4.97, "RPBE": 6.88, "range": "1.98 eV, 36% of their mean size (0.61 eV without RPBE)", "signs": "agree"}, "in_rev-vdW-DF2": {"bonded": "C to 2 Ir (×2); C to 1 Ir (×2)", "bonds_to_the_slab_Å": {"C1–Ir(s)": [2.03, 2.19], "C2–Ir(s)": [2.03, 2.19], "C3–Ir(s)": [2.28], "C9–Ir(s)": [2.28]}, "own_bonds_Å": {"C1–C2": 1.45, "C2–C3": 1.44, "C3–C5": 1.44, "C5–C7": 1.37, "C1–C9": 1.44, "C7–C9": 1.44}, "bader_charge_e": -0.35, "bader_charges_e": {"C1": -0.22, "C2": -0.22, "C3": -0.07, "C5": -0.0, "C7": -0.0, "C9": -0.07}, "work_function_eV": {"clean": 5.81, "with_it": 5.06}, "d_band_centre_of_the_bonded_atoms_when_clean_eV": -2.02, "largest_move_of_a_slab_atom_Å": 0.15, "wavenumbers_cm-1": "111 132 230 267 288 343 431 491 600 606 679 721 840 846 939 939 974 1001 1023 1151 1155 1292 1320 1353 1410 1520 3067 3068 3085 3099", "poses_and_their_eV_above_it_on_the_structures_mesh": [["C to 2 Ir (×2); C to 1 Ir (×2)", 0.0], ["C to 2 Ir (×2); C to 1 Ir (×4)", 0.16], ["C to 2 Ir (×2)", 0.26]], "structure_Å": "C1 0.00 0.00 1.50; C2 -1.45 0.00 1.50; C3 -2.16 0.95 2.31; H4 -3.22 0.79 2.53; C5 -1.41 1.86 3.14; H6 -1.96 2.55 3.77; C7 -0.04 1.86 3.14; H8 0.51 2.55 3.77; C9 0.72 0.95 2.31; H10 1.77 0.79 2.53; Ir(s) 0.70 1.54 0.11; Ir(s) 0.66 -1.30 0.08; Ir(s) -2.15 1.54 0.11; Ir(s) -2.10 -1.30 0.08"}, "run_times": ["a search for a fragment's poses with the learned potential PET-MAD (90 atoms): 786 s on 16 vCPUs (AMD EPYC).", "relaxations with a learned potential, and not DFT (90 atoms): 13 s on one shared H100.", "rev-vdW-DF2 relaxation of a slab, 5 runs (80 to 90 atoms): 58 to 359 s each on 16 vCPUs (AMD EPYC, Intel Xeon).", "rev-vdW-DF2 single point on a slab, with a search for lower electronic states, 3 runs (80 to 90 atoms): 29 to 692 s each on 16 vCPUs (AMD EPYC).", "r²SCAN+rVV10 single point on a slab, with a search for lower electronic states, 2 runs (80 to 90 atoms): 193 to 423 s each on 16 vCPUs (AMD EPYC, Intel Xeon).", "optB88-vdW single point on a slab, with a search for lower electronic states, 2 runs (80 to 90 atoms): 49 to 164 s each on 16 vCPUs (AMD EPYC, Intel Xeon).", "RPBE single point on a slab, with a search for lower electronic states, 2 runs (80 to 90 atoms): 56 to 101 s each on 16 vCPUs (AMD EPYC).", "rev-vdW-DF2 force constants of an adsorbate by finite differences in the DFT code, 2 runs (90 atoms): 655 to 1,218 s each on 16 vCPUs (AMD EPYC)."]}